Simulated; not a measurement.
{"formula": "FeNi4Zn5", "space_group": "P4/mmm", "property": "Bader charges", "method": {"name": "r²SCAN, with Bader's analysis of the density", "program": "our DFT code", "known_error": "In our tests on over 100 crystals, our DFT code's and VASP's mean charges of an element differed by 0.01 e in the median, and by about 0.3 e at most, in perchlorates, where our DFT code's match a calculation with all the electrons."}, "notes": ["Sites are numbered by element in the order of the structure's list, and are given only where an element's atoms differ by 0.05 e or more.", "A Bader charge is not an oxidation state: in a salt it's usually smaller, and in an alloy it also counts how the atoms share the space.", "Our own script averages the atoms' charges, and gives any maximum of the density on a bond between two like atoms of a non-metal or metalloid to those atoms.", "Electrons between the atoms, as in an electride, count as an atom's unless the density has a maximum there.", "The remaining notes are on the crystal's structure and ground state.", "r²SCAN puts the magnetic metals Cr, Fe and Co too low in energy beside many of their compounds, so one that has been made can seem unstable, most of all where that element is among its competing phases.", "r²SCAN can give a metal moments that are too large, or that the real one lacks, and can choose the wrong order."], "caution": "The crystal's structure or ground state is in some doubt; see the notes after the results.", "values": {"mean_charges_e": {"Fe": 0.13, "Ni": -0.23, "Zn": 0.16}, "charges_of_unlike_sites_e": {"Zn1": 0.23, "Zn2": 0.06, "Zn3": 0.23}, "mean_basin_volumes_Å3": {"Fe": 12.7, "Ni": 11.9, "Zn": 11.5}}, "structure": {"cell": {"a": 2.661, "c": 16.643}, "sites": [["Fe", "1a", 0, 0, 0], ["Ni", "2g", 0, 0, 0.2074], ["Ni", "2g", 0, 0, 0.4026], ["Zn", "1d", 0.5, 0.5, 0.5], ["Zn", "2h", 0.5, 0.5, 0.1097], ["Zn", "2h", 0.5, 0.5, 0.305]], "relaxed_in": "r²SCAN", "starting_structure": "a calculated one from the Alexandria database"}, "ground_state": {"method": "r²SCAN", "program": "our DFT code", "energy_above_hull_meV_per_atom": 26, "magnetic_order": "antiferromagnetic", "kind_of_order_is_decided_in_this_method": false}, "notes_on_the_results": {"notes": ["The remaining notes are on the crystal's structure and ground state.", "The magnetic order is undecided, since the lowest states are too close to rank with confidence."]}, "run_times": {"this_property": ["Our DFT code, r²SCAN single point with Bader charges (20 atoms, 338 k-points, spin-polarised): 90 s on 16 vCPUs (AMD EPYC)."]}}